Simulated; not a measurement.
{"formula": "BeZnSn2As4", "space_group": "I-4", "property": "Seebeck coefficient against doping and temperature", "of": {"carriers": "electrons"}, "method": {"name": "Boltzmann equation at a constant relaxation time, on r²SCAN's bands with spin–orbit coupling", "program": "The DFT code and BoltzTraP2 26.3.1", "known_error": "In our tests on 18 doped crystals with gaps under 1 eV in r²SCAN, it missed 76 measured coefficients by 24 μV/K in the median, and nine in ten by under 100."}, "notes": ["BoltzTraP2 interpolated the bands from 262 k-points that symmetry leaves distinct, and misses further points near the edges by about 1 meV.", "Each mass is that of one parabolic band with as many electrons and the same conductivity or Seebeck coefficient. Those are of the electrons alone, and count the undoped crystal's own among them.", "The values without an axis are for grains of all orientations side by side.", "While one sign of carrier conducts, the coefficient depends on how the relaxation time changes with energy, and not on its length. The second set of values has scattering in proportion to the density of states, which in doped crystals missed measurements by more, nearly always falling short, and sometimes had the wrong sign.", "Doping only moves the Fermi level in the static crystal's bands, which is crude at 10²¹ per cm³. Phonon drag and polarons are left out, and whether the crystal can be so doped or so heated isn't calculated.", "The remaining notes are on the crystal's structure and ground state.", "With spin–orbit coupling a gap in r²SCAN is usually too narrow, so it needn't be nearer the real one than the gap without."], "caution": "Some of these results are doubtful; see the notes after them.", "values": {"net_doping_per_cm3": [1e+18, 1e+19, 1e+20, 1e+21], "seebeck_coefficient_microvolt_per_K": {"300 K": [-262, -154, -70, -42], "600 K": [-449, -274, -146, -83], "900 K": [-459, -374, -217, -117]}, "seebeck_coefficient_with_scattering_by_density_of_states_microvolt_per_K": {"300 K": [-119, 5, -15, -3], "600 K": [-265, -92, -22, 0], "900 K": [-338, -180, -49, -6]}, "seebeck_coefficient_by_axis_microvolt_per_K": {"a": {"300 K": [-266, -158, -72, -43], "600 K": [-455, -279, -150, -85], "900 K": [-476, -380, -222, -118]}, "c": {"300 K": [-250, -143, -64, -36], "600 K": [-430, -256, -130, -77], "900 K": [-398, -350, -196, -111]}}, "conductivity_over_relaxation_time_1e18_per_ohm_m_s": {"300 K": [0.24, 1.7, 11, 65], "600 K": [0.15, 1.3, 10, 63], "900 K": [0.13, 1.0, 8.8, 60]}, "conductivity_over_relaxation_time_by_axis_1e18_per_ohm_m_s": {"a": {"300 K": [0.27, 1.9, 13, 83], "600 K": [0.17, 1.5, 12, 80], "900 K": [0.15, 1.2, 11, 75]}, "c": {"300 K": [0.19, 1.2, 7.0, 30], "600 K": [0.1, 0.89, 6.1, 30], "900 K": [0.085, 0.64, 5.1, 29]}}, "undoped_seebeck_coefficient_microvolt_per_K": {"600 K": -275, "900 K": -146}, "undoped_seebeck_coefficient_with_scattering_by_density_of_states_microvolt_per_K": {"600 K": -527, "900 K": -321}, "undoped_seebeck_coefficient_by_axis_microvolt_per_K": {"a": {"600 K": -312, "900 K": -190}, "c": {"600 K": -166, "900 K": -9}}, "undoped_conductivity_over_relaxation_time_1e18_per_ohm_m_s": {"600 K": 0.0031, "900 K": 0.07}, "undoped_conductivity_over_relaxation_time_by_axis_1e18_per_ohm_m_s": {"a": {"600 K": 0.0035, "900 K": 0.079}, "c": {"600 K": 0.0024, "900 K": 0.051}}, "undoped_carriers_of_each_sign_per_cm3": {"600 K": 1.5e+16, "900 K": 4.1e+17}, "fermi_level_above_the_conduction_band_bottom_eV": {"300 K": [0.01, 0.09, 0.23, 0.46], "600 K": [-0.09, 0.03, 0.19, 0.44], "900 K": [-0.23, -0.06, 0.14, 0.42]}, "conductivity_mass_in_electron_masses": {"300 K": [0.12, 0.17, 0.25, 0.43], "600 K": [0.19, 0.21, 0.28, 0.45], "900 K": [0.27, 0.27, 0.32, 0.47]}, "seebeck_mass_in_electron_masses": {"300 K": [0.16, 0.3, 0.52, 1.4], "600 K": [0.36, 0.41, 0.63, 1.5], "900 K": [0.59, 0.62, 0.8, 1.5]}, "highest_power_factor_over_relaxation_time_1e10_W_per_m_K2_s": {"300 K": 12, "600 K": 44, "900 K": 82}, "doping_at_that_power_factor_per_cm3": {"300 K": 1e+21, "600 K": 1e+21, "900 K": 1e+21}, "seebeck_coefficient_at_that_power_factor_microvolt_per_K": {"300 K": -42, "600 K": -83, "900 K": -117}, "with_a_coefficient_of_at_least_100_microvolt_per_K": {"highest_power_factor_over_relaxation_time_1e10_W_per_m_K2_s": {"300 K": 5.1, "600 K": 36}, "doping_at_that_power_factor_per_cm3": {"300 K": 4e+19, "600 K": 5e+20}, "seebeck_coefficient_at_that_power_factor_microvolt_per_K": {"300 K": -100, "600 K": -101}}, "gap_of_these_bands_eV": 0.69}, "structure": {"cell": {"a": 5.73, "c": 11.554}, "sites": [["Be", "2a", 0, 0, 0], ["Zn", "2c", 0, 0.5, 0.25], ["Sn", "2b", 0, 0, 0.5], ["Sn", "2d", 0, 0.5, 0.75], ["As", "8g", 0.2119, 0.2362, 0.1197]], "relaxed_in": "r²SCAN", "starting_structure": "a calculated one from the Open Quantum Materials Database"}, "ground_state": {"method": "r²SCAN", "program": "dft", "energy_above_hull_meV_per_atom": 5, "magnetic_order": "none"}, "notes_on_the_results": {"notes": ["The undoped crystal's own electrons and holes change the coefficient by 10 μV/K or more up to 10¹⁸ per cm³ at 900 K, and the second set's often at heavier doping and lower temperature too. Those values hang on the gap, and on giving electrons and holes the same relaxation time. r²SCAN usually makes a gap too narrow. HSE06 gives these bands a gap of 1.09 eV.", "The bands have a gap of 0.69 eV, against a gap of 0.80 eV without spin–orbit coupling.", "Within 0.3 eV of their bottom, the conduction bands have minima at Γ (one valley) and at the zone-boundary point k = (0.5, 0.5, 0) (2 valleys, 0.08 eV higher). Here k is in the reciprocal axes of the conventional cell. Valleys with a barrier of under 15 meV between them count as one.", "The undoped values hang on the gap, and the coefficient above all on the assumption that electrons and holes have the same relaxation time. At 600 K they hold only for a perfect crystal, since a real one's defects can outnumber so few carriers. At 300 K the gap is too wide for the sums to give them.", "The highest power factor is sought among the dopings of 10¹⁷ to 10²¹ per cm³ that give the coefficient the carriers' own sign, and leave the Fermi level within 0.5 eV of the gap. At 300, 600 and 900 K it is still rising at one of those limits. At 300 and 600 K its coefficient is under 100 μV/K in size, so the carriers' own conduction of heat would leave a poor thermoelectric.", "The remaining notes are on the crystal's structure and ground state.", "At its size, the gap in r²SCAN is typically 20 to 40% too narrow, by our tests, and can be under half the real one."]}, "run_times": {"this_property": ["r²SCAN+SOC single point with band energies, 4 runs (8 atoms, 5×5×5 k-mesh): from 15 s (bands at 15 k-points) to 44 s (bands at 131 k-points) on 16 vCPUs (AMD EPYC), summing to 1.9 min.", "BoltzTraP2, band interpolation and Boltzmann transport (8 atoms, 16 bands, 262 irreducible k-points): 17 s on 4 vCPUs (Intel Xeon).", "BoltzTraP2, band interpolation and search for valleys (8 atoms, 16 bands, 262 irreducible k-points): 21 s on 4 vCPUs (Intel Xeon).", "Together these used 32 vCPU-minutes."]}}